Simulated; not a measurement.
{"formula": "BiP5O14", "space_group": "Pnma", "property": "refractive index and optical absorption", "method": {"name": "r²SCAN with spin–orbit coupling, by independent particles, with the shift that would give HSE06's gap without the coupling, and without excitons, local fields or phonons", "program": "dft", "known_error": "In our tests it missed 15 measured gaps of compounds of Tl, Pb or Bi by 0.4 eV on average, mostly too low, and eight refractive indices were 4% too high."}, "notes": ["Each transition is smeared by 0.1 eV, which limits how well an onset is placed.", "The remaining notes are on the crystal's structure and ground state.", "With spin–orbit coupling a gap in r²SCAN is usually too narrow, so it needn't be nearer the real one than the gap without."], "caution": "The crystal's structure or ground state is in some doubt; see the notes after the results.", "values": {"refractive_index_at_long_wavelengths": 1.68, "electronic_permittivity": 2.81, "refractive_index_at_589_nm": 1.69, "refractive_index_at_589_nm_by_polarisation": {"along a": 1.69, "along b": 1.69, "along c": 1.7}, "birefringence_at_long_wavelengths": 0.012, "birefringence_at_589_nm": 0.011, "abbe_number": 53, "onset_of_direct_absorption_at_1_per_μm_eV": 5.91, "onset_above_band_gap_eV": 0.02, "onset_of_direct_absorption_at_10_per_μm_eV": 5.91, "direct_absorption_at_589_nm_per_μm": 0, "efficiency_of_an_ideal_solar_cell_0.5_μm_thick_by_direct_absorption_percent": 0.0}, "structure": {"cell": {"a": 8.769, "b": 12.963, "c": 9.127}, "sites": [["Bi", "4c", 0.0227, 0.25, 0.0641], ["P", "4c", 0.4315, 0.25, 0.0036], ["P", "8d", 0.0082, 0.5835, 0.2976], ["P", "8d", 0.2438, 0.5634, 0.7714], ["O", "4c", 0.2745, 0.25, 0.9426], ["O", "4c", 0.4645, 0.25, 0.1619], ["O", "8d", 0.007, 0.634, 0.1546], ["O", "8d", 0.0258, 0.1544, 0.5673], ["O", "8d", 0.114, 0.5031, 0.6793], ["O", "8d", 0.1571, 0.111, 0.1585], ["O", "8d", 0.1635, 0.5317, 0.3434], ["O", "8d", 0.1763, 0.623, 0.8926]], "relaxed_in": "r²SCAN", "starting_structure": "a calculated one from the Materials Project"}, "ground_state": {"method": "r²SCAN", "program": "dft", "energy_above_hull_meV_per_atom": 0, "magnetic_order": "none"}, "notes_on_the_results": {"notes": ["Every transition is moved up by 1.00 eV, which without the coupling would make the least direct gap 7.08 eV, as in HSE06. The coupling narrows r²SCAN's least direct gap by 1.17 eV, to 4.90 eV, which the shift makes 5.91 eV. It narrows r²SCAN's band gap by 1.14 eV, and the same change turns the 7.02 eV in HSE06 into 5.88 eV.", "Up to 13 eV, the mean ε₂, smoothed by 0.1 eV, has peaks of 1.5 at 6.1 eV, 0.77 at 7.1 eV and 3.0 at 11.1 eV.", "Without the coupling, by the same functional and shift, absorption would reach 1 per μm at 7.08 eV, which is 0.06 eV above its band gap of 7.02 eV; the index at 589 nm would be 1.68; the Abbe number would be 61.2; a film's efficiency would be 0.0%.", "The remaining notes are on the crystal's structure and ground state.", "The ground state's band edges weren't searched for again with spin–orbit coupling, so its gap with that may be too wide.", "Without spin–orbit coupling, a wide gap in r²SCAN of an oxide of Bi is typically within about 10% of the measured edge of absorption."]}, "run_times": {"this_property": ["r²SCAN single point (80 atoms, 12 k-points): 10 s on 16 vCPUs (Intel Xeon).", "HSE06 single point with band energies (80 atoms, 4 k-points, bands at 7 k-points): 73 s on 32 vCPUs (Intel Xeon).", "r²SCAN+SOC single point with band energies (80 atoms, 12 k-points, with a search for the band edges over many further k-points): 93 s on 16 vCPUs (Intel Xeon).", "r²SCAN+SOC single point with independent-particle optics (80 atoms, 24 k-points, 192-point k-mesh for the optics, 980 bands): 23 min on 16 vCPUs (AMD EPYC).", "r²SCAN single point with independent-particle optics, 2 runs (80 atoms, 24 k-points, 490 bands): 87 s (k·p interpolation between the k-points) and 4.8 min (192-point k-mesh for the optics) on 16 vCPUs.", "Together these used 8.9 vCPU-hours."]}}